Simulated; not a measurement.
{"formula": "C10H8Cl2CuN2", "space_group": "C2/c", "property": "band gap", "method": {"name": "HSE06, without phonons or spin–orbit coupling", "program": "dft", "known_error": "In our tests on 44 magnetic insulators of 3d metals, HSE06 missed the measured gap, mostly an edge of absorption, by 0.7 eV on average, and was usually too wide."}, "notes": ["Excitations within a partly filled d shell can absorb light far below this gap.", "Coordinates of k are in the reciprocal axes of the conventional cell.", "The remaining notes are on the crystal's structure and ground state.", "r²SCAN binds monovalent Cu in halides too weakly against divalent Cu and the metal, by 0.3 to 0.5 eV for each Cu atom in our tests against measurement. So it makes the real CuCl, CuBr and CuI unstable, and halides with less Cu too stable.", "r²SCAN+rVV10 can choose the wrong magnetic order, or give one to a crystal that really has none."], "caution": "The crystal's structure or ground state is in some doubt; see the notes after the results.", "structure": {"cell": {"a": 16.46, "b": 8.992, "c": 7.104, "beta": 110.41}, "sites": [["N", "8f", 0.0741, 0.2379, 0.3992], ["H", "8f", 0.062, 0.3887, 0.8517], ["H", "8f", 0.1712, 0.1162, 0.598], ["H", "8f", 0.2047, 0.4083, 0.1183], ["H", "8f", 0.2382, 0.1596, 0.2476], ["Cu", "4e", 0, 0.0672, 0.25], ["C", "8f", 0.0421, 0.3734, 0.3309], ["C", "8f", 0.0876, 0.4972, 0.9085], ["C", "8f", 0.1503, 0.2281, 0.5485], ["C", "8f", 0.1679, 0.4917, 0.5595], ["C", "8f", 0.1996, 0.3525, 0.6325], ["Cl", "8f", 0.089, 0.1082, 0.9461]], "relaxed_in": "r²SCAN+rVV10", "starting_structure": "a measured one from the Crystallography Open Database"}, "values": {"band_gap_eV": 3.17, "gap_type": "direct", "valence_top_at": "zone-boundary point k = (1, 0, 0)", "conduction_bottom_at": "zone-boundary point k = (1, 0, 0)", "least_direct_gap_eV": 3.17, "sizes_of_the_largest_moments_within_atomic_spheres_μB": {"Cu": 0.69}}, "ground_state": {"method": "r²SCAN+rVV10", "program": "dft", "energy_above_hull_meV_per_atom": 248, "band_gap_eV": 1.46, "magnetic_order": "ferromagnetic", "kind_of_order_is_decided_in_this_method": false}, "notes_on_the_results": {"notes": ["Both edges belong to the majority spin.", "The remaining notes are on the crystal's structure and ground state.", "The magnetic order is undecided, since the lowest states are too close to rank with confidence.", "The gap depends on the order: in r²SCAN+rVV10 and on the same k-points, another state, with opposed spins and no net moment, has a gap that is 0.12 eV wider."]}, "run_times": {"this_property": ["HSE06 single point with band energies (46 atoms, 16 k-points, bands at 6 k-points, spin-polarised): 1.7 min on 16 vCPUs (Intel Xeon)."]}}